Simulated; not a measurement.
{"formula": "Mg4TaPd15", "space_group": "P4/mmm", "property": "plasma frequency and Fermi velocity", "method": {"name": "r²SCAN", "program": "The DFT code and BoltzTraP2 26.3.1", "known_error": "In our tests on 28 metals, its plasma frequencies missed the measured ones by 13% in the median and were mostly too high, most of all in the magnets Fe and FeSn, at 1.7 and 2.6 times the measured."}, "notes": ["BoltzTraP2 interpolated the bands from 3125 irreducible k-points. The sums over the Fermi surface are at 300 K, without spin–orbit coupling. The plasma frequency is Drude's, unscreened. All electrons are taken to have one mean free path λ, which isn't calculated. Correlations that make electrons heavier are left out."], "structure": {"cell": {"a": 3.932, "c": 19.666}, "sites": [["Mg", "2g", 0, 0, 0.2011], ["Mg", "2g", 0, 0, 0.3994], ["Ta", "1a", 0, 0, 0], ["Pd", "1c", 0.5, 0.5, 0], ["Pd", "2e", 0, 0.5, 0.5], ["Pd", "2h", 0.5, 0.5, 0.1989], ["Pd", "2h", 0.5, 0.5, 0.4008], ["Pd", "4i", 0, 0.5, 0.0967], ["Pd", "4i", 0, 0.5, 0.3001]], "relaxed_in": "r²SCAN", "starting_structure": "a calculated one from the Alexandria database"}, "values": {"plasma_frequency_eV": 3.69, "rms_fermi_velocity_1e5_m_per_s": 3.4, "resistivity_times_mean_free_path_1e-16_ohm_m2": 15.0, "lowest_plasma_frequency_eV": 2.81, "highest_plasma_frequency_eV": 4.06, "resistivity_times_mean_free_path_along_best_axis_1e-16_ohm_m2": 12.9, "resistivity_times_mean_free_path_along_worst_axis_1e-16_ohm_m2": 22.3}, "ground_state": {"method": "r²SCAN", "program": "dft", "energy_above_hull_meV_per_atom": 16, "magnetic_order": "none"}, "notes_on_the_results": {"notes": ["The plasma frequency is 4.06 eV in the ab plane and 2.81 along c, with a root mean square of 3.69. On their own k-mesh, these sums have 0.69 states per eV and atom at the Fermi level.", "The resistivity times λ is 12.9 × 10⁻¹⁶ Ω m² in the ab plane and 22.3 along c, with a harmonic mean of 15.0."]}, "run_times": {"this_property": ["r²SCAN single point with band energies, 18 runs (20 atoms, 144 k-points): from 12 s (bands at 44 k-points) to 2.2 min (bands at 521 k-points) on 16 vCPUs, summing to 15 min.", "BoltzTraP2, band interpolation and Boltzmann transport, 6 runs (20 atoms): from 5 s (16 bands, 44 irreducible k-points) to 2.0 min (16 bands, 3,125 irreducible k-points) on 4 vCPUs (AMD EPYC), summing to 2.9 min.", "Together these used 4.1 vCPU-hours."]}}